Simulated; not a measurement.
{"formula": "V4O7F5", "space_group": "P1", "property": "band gap and magnetic moments under pressure", "method": {"name": "r²SCAN+U (U = 1 eV on V), from cells of slightly less and more volume with the shape and atoms relaxed, at 0 K", "program": "dft", "known_error": "In our tests of r²SCAN on nine mostly stiff crystals without moments, the gap's dE/d ln V was on average 1.0 eV from the measured one and its dE/dP 7 meV per GPa, though a soft crystal's error per GPa can be many times that, and those tests say nothing of a magnet's slopes."}, "notes": ["The remaining notes are on the crystal's structure and ground state.", "r²SCAN+U can choose the wrong magnetic order, or give one to a crystal that really has none.", "A U can give moments to a compound with one d electron that really has none, as it does the metal SrVO₃, and VO₂, whose ions really pair."], "caution": "The crystal's structure or ground state is in some doubt; see the notes after the results.", "structure": {"cell": {"a": 5.186, "b": 5.2, "c": 8.892, "alpha": 105.43, "beta": 90.92, "gamma": 119.62}, "sites": [["V", "1a", 0, 0, 0], ["V", "1a", 0.1694, 0.4792, 0.7597], ["V", "1a", 0.4871, 0.9895, 0.4956], ["V", "1a", 0.7583, 0.4908, 0.2599], ["O", "1a", 0.1111, 0.7479, 0.9415], ["O", "1a", 0.1046, 0.7447, 0.3668], ["O", "1a", 0.1527, 0.232, 0.8924], ["O", "1a", 0.6039, 0.7534, 0.4329], ["O", "1a", 0.6355, 0.2365, 0.3873], ["O", "1a", 0.8116, 0.2662, 0.6783], ["O", "1a", 0.8042, 0.2651, 0.1125], ["F", "1a", 0.2792, 0.7938, 0.6567], ["F", "1a", 0.2887, 0.2522, 0.1841], ["F", "1a", 0.3189, 0.2859, 0.609], ["F", "1a", 0.6209, 0.7589, 0.8707], ["F", "1a", 0.7494, 0.7547, 0.1523]], "relaxed_in": "r²SCAN+U (U = 1 eV on V)", "starting_structure": "a calculated one from the Materials Project"}, "values": {"gap_slope_with_pressure_meV_per_GPa": null, "gap_slope_with_log_volume_eV": null, "least_direct_gap_slope_with_log_volume_eV": null, "log_moment_slope_with_log_volume": null, "hydrostatic_bulk_modulus_GPa": null}, "ground_state": {"method": "r²SCAN+U", "program": "dft", "energy_above_hull_meV_per_atom": 11, "band_gap_eV": 0.8, "magnetic_order": "antiferromagnetic"}, "notes_on_the_results": {"notes": ["Under pressure the cell's shape doesn't follow smoothly, so the numbers that follow may be far off, and don't count as results. With 2% less and more volume (steps of 0.02 in ln V), and the shape and atoms relaxed, in the same magnetic order, the pressure changes by +1.77 and +0.32 GPa, which is a bulk modulus of 36.3 GPa. Each 1% of volume changes a by 0.51%, b by −0.11% and c by 0.96%, and the angles too. The r²SCAN+U gap changes by +4 meV when squeezed and by −43 meV when stretched. Those make no single slope. The squeezed side alone gives a dE/d ln V of −0.18 eV and the stretched side −2.15, and neither counts as a result. The least direct gap changes by +6 meV when squeezed and by −37 meV when stretched. Those make no single slope. The squeezed side alone gives a dE/d ln V of −0.30 eV and the stretched side −1.83, and neither counts as a result. The integral of the spin density's size, which is 0.08 μB per atom, changes by +0.14% when squeezed and by +0.60% when stretched. Those make no single slope, as where the spin state changes. The squeezed side alone gives a d ln m/d ln V of −0.07 and the stretched side 0.30, and neither counts as a result.", "The remaining notes are on the crystal's structure and ground state.", "Started from a learned potential's guess instead, DFT relaxes the crystal into another form, with space group P1 and 12.17 Å³ per atom, which is 5 meV per atom lower."]}, "run_times": {"this_property": ["r²SCAN+U relaxation in a fixed cell, 11 runs (32 atoms, 96 k-points, spin-polarised): from 2.9 min (7 steps) to 6.4 min (10 steps) on 16 vCPUs (AMD EPYC), summing to 46 min.", "r²SCAN+U single point with band energies, 3 runs (32 atoms, 96 k-points, bands at 77 k-points, spin-polarised): 81 to 97 s each on 16 vCPUs (AMD EPYC), summing to 4.3 min.", "Together these used 13 vCPU-hours."]}}